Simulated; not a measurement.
{"formula": "RuGa2", "space_group": "Fddd", "property": "effective masses", "method": {"name": "r²SCAN without spin–orbit coupling or phonons, as the bare bands' conductivity masses, averaged over each edge's carriers at 300 K", "program": "The DFT code and BoltzTraP2 26.3.1", "known_error": "We have no test on the edges of a gap that may lie between d levels, whose masses depend strongly on the functional."}, "notes": ["A carrier's mass is the harmonic mean over directions.", "The distance to the next band is the least at one k-point, among the states within 0.1 eV of the edge.", "Coordinates of k are in the reciprocal axes of the conventional cell.", "The remaining notes are on the crystal's structure and ground state.", "In an intermetallic compound, boride, carbide or silicide of a transition metal, the gap in r²SCAN can be too wide as well as too narrow."], "caution": "Some of these results are doubtful; see the notes after them.", "values": {"electron_mass_mₑ": 1.9, "electron_masses_by_direction_mₑ": {"along c": 1.4, "along b": 2.0, "along a": 3.1}, "electron_density_of_states_mass_mₑ": 3.7, "effective_density_of_conduction_states_at_300_K_per_cm3": 1.8e+20, "conduction_bottom_at": "near k = (0.67, 0, 0)", "distance_to_the_next_conduction_band_eV": 0.24, "hole_mass_mₑ": 0.21, "hole_masses_by_direction_mₑ": {"along a": 0.13, "along c": 0.27, "along b": 0.3}, "hole_density_of_states_mass_mₑ": 0.21, "effective_density_of_valence_states_at_300_K_per_cm3": 2.5e+18, "valence_top_at": "Γ", "distance_to_the_next_valence_band_eV": 0.9}, "structure": {"origin_choice": 2, "cell": {"a": 4.727, "b": 8.186, "c": 8.681}, "sites": [["Ru", "8a", 0.125, 0.125, 0.125], ["Ga", "16f", 0.125, 0.4554, 0.125]], "relaxed_in": "r²SCAN", "starting_structure": "a calculated one from the Materials Project"}, "ground_state": {"method": "r²SCAN", "program": "dft", "energy_above_hull_meV_per_atom": 0, "magnetic_order": "none"}, "notes_on_the_results": {"notes": ["The gap of these bands, 0.27 eV, is well under HSE06's with spin–orbit coupling, 0.57, but HSE06 can overstate the gaps of such compounds, so either may be the nearer."]}, "run_times": {"this_property": ["r²SCAN single point with band energies, 6 runs (6 atoms, 256 k-points): from 3 s (bands at 1 k-point) to 9 s (bands at 320 k-points) on 4 vCPUs (AMD EPYC), summing to 43 s.", "BoltzTraP2, band interpolation and Boltzmann transport (6 atoms, 3 bands, 656 irreducible k-points): 9 s on 4 vCPUs (Intel Xeon).", "Together these used 3.5 vCPU-minutes."]}}